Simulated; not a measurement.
{"formula": "LaZrAsO", "space_group": "P4/nmm", "property": "electric field gradients and quadrupole couplings", "method": {"name": "r²SCAN", "program": "dft", "known_error": "In our tests on 74 crystals, 83 quadrupole couplings of various elements lay typically 10% from the measured ones, and within 25% four times in five, though small ones can be far off."}, "notes": ["The gradients are for atoms at rest. Vzz is the tensor's principal value of largest size. A coupling is the size of eQVzz/h, for the isotope's tabulated quadrupole moment Q (Stone, IAEA, INDC(NDS)-0833, 2021)."], "caution": "Some of these results are doubtful; see the notes after them.", "values": {"sites": {"La": {"Vzz_1e21_V_per_m2": 8.09, "asymmetry": 0.0, "isotope": "139La", "quadrupole_coupling_size_MHz": 40.3, "highest_NQR_line_MHz": 8.64}, "Zr": {"Vzz_1e21_V_per_m2": 7.13, "asymmetry": 0.0, "isotope": "91Zr", "quadrupole_coupling_size_MHz": 30.3, "highest_NQR_line_MHz": 9.1}, "As": {"Vzz_1e21_V_per_m2": 3.23, "asymmetry": 0.0, "Vzz_axis": "along c", "isotope": "75As", "quadrupole_coupling_size_MHz": 24.3, "highest_NQR_line_MHz": 12.1}, "O": {"Vzz_1e21_V_per_m2": 0.01}}}, "structure": {"origin_choice": 2, "cell": {"a": 4.291, "c": 9.221}, "sites": [["La", "2c", 0.25, 0.25, 0.3791], ["Zr", "2a", 0.75, 0.25, 0], ["As", "2c", 0.25, 0.25, 0.8179], ["O", "2b", 0.75, 0.25, 0.5]], "relaxed_in": "r²SCAN", "starting_structure": "a calculated one from the Open Quantum Materials Database"}, "ground_state": {"method": "r²SCAN", "program": "dft", "energy_above_hull_meV_per_atom": 144, "magnetic_order": "none"}, "notes_on_the_results": {"notes": ["By Löwdin's projections, As's p orbital along the axis of Vzz holds 1.26 electrons, and the two across it 1.33 each on average. These counts move charge from anions to cations, so they compare only between sites with like neighbours, and to about 0.03 electron. In our tests an imbalance of under 0.2 electron followed the gradient poorly.", "At La, Zr and O, a coarser mesh of k-points may change the gradient by up to a quarter, or by 0.04 × 10²¹ V/m² where it is small.", "At O the asymmetry comes out as 0.00, and 17O's coupling and highest NQR line as 0.0031 and 0.0009 MHz. Only Vzz is given as a value, and it shows only that the gradient is near zero, since in a metal so small a one may be mostly the k-mesh's noise."]}, "run_times": {"this_property": ["r²SCAN single point with electric field gradients (8 atoms, 2,352 k-points): 11 s on 16 vCPUs (AMD EPYC).", "r²SCAN single point with electric field gradients (8 atoms, 1,152 k-points): 26 s on 4 vCPUs (Intel Xeon).", "r²SCAN single point (8 atoms, 512 k-points): 38 s on 4 vCPUs (Intel Xeon).", "Together these used 7.2 vCPU-minutes."]}}